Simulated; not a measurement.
{"material": "amorphous SiO₂/largely crystalline HfO₂ with an oxide layer of 75% Sr and 25% Sn", "family": "dipole layers between amorphous silica and largely crystalline hafnia", "design": {"dopant": "Sr", "codopant": "Sn", "share": 25}, "added_cations_1e14_per_cm2": {"Sn": 1.81, "Sr": 5.44}, "method": "Learned potentials made this structure. NEP89 quenched the two films, and PET-MAD relaxed them, and then, with every mass set to 25 u, melted the middle of the stack at 5000 K, held it at 3200 K for 4.5 ps, cooled it to 1400 K in 9 ps and then to 100 K, and relaxed it. r²SCAN at 500 eV (PAW, Γ point, dipole correction) then relaxed it for up to 12 steps, towards 0.12 eV/Å. Atoms tagged 0 stayed where the potentials put them, and those tagged 2 moved as one body. The undoped stacks' and crystalline oxides' values were calculated beforehand in the DFT code, with the same PAW files. A threshold shift is the vacuum step of a blank, which is the same stack with a layer of HfO₂, less this stack's.", "check_against_measurements": "This method missed its check: for six elements, differences between mean shifts were 0.32 V off, where 0.25 was allowed and predicting no change gives 0.44. That supports a large change's direction, and not its size. The other quantities are unchecked. No measured shift was compared for Sn. Measured with Sr alone, in other stacks: the most negative of five caps of unknown dose (Kirsch et al., Applied Physics Letters, 2008), whose shifts were 0.25 to 0.6 V in size (Sivasubramani et al., VLSI Symposium 2007).", "limits": "There is no silicon channel, gate metal or fixed charge, and the layer was put at the interface by hand. The potentials have no explicit long-range electrostatics. PET-MAD's energies favour large dipoles more than r²SCAN's do, so it probably exaggerates differences between layers. The slab's free faces can set its gap. The melt's height is fixed by an assumed volume for each oxide, which the added thickness mostly repeats.", "note": "This is one small glass. Its step scatters from glass to glass by 0.6 to 1.2 V, depending on the layer, so only the mean of many is a prediction. A state's shares are as the DFT code divides it among the atoms, and another division would give other shares.", "zero_of_the_shifts": "The blank only adds HfO₂ to HfO₂, which should shift nothing, yet its vacuum step lies 0.26 ± 0.05 V from that of the stack with no layer, for an unknown cause. So the zero of these shifts is unsure by about that much, and those from the blank were mostly more negative than the measured ones.", "threshold_shift_of_all_cells_V": {"mean": -0.89, "standard_error": 0.088, "cells": 121, "mean_from_the_stack_with_no_layer": -0.623}, "r2SCAN": {"vacuum_step_hafnia_less_silica_eV": -1.817, "slab_gap_eV": 2.873, "highest_filled_state_shares": {"Si": 0.04, "O": 0.95, "Hf": 0.0, "Sn": 0.0, "Sr": 0.01}, "lowest_empty_state_shares": {"Si": 0.01, "O": 0.59, "Hf": 0.11, "Sn": 0.23, "Sr": 0.06}, "threshold_shift_V": 0.337, "largest_force_left_eV_per_angstrom": 0.085, "dopants": {"Sn": {"effective_coordination_number": 4.64, "oxygen_bond_angstrom": 2.001, "share_of_its_oxygens_on_Si": 0.2, "share_of_its_oxygens_on_Hf": 0.7}, "Sr": {"effective_coordination_number": 5.63, "oxygen_bond_angstrom": 2.544, "share_of_its_oxygens_on_Si": 0.56, "share_of_its_oxygens_on_Hf": 0.44}}, "Si_O_Si_bridges": 43, "oxygens_on_one_Si": 10, "O_O_bonds": 0}, "structure_from_the_learned_potentials": {"cell_angstrom": [10.5, 10.5, 29.0], "elements": "Si O Si O O O O O O Si O O Si O O O Si O O O Si O O O Si O O O O O Si O Si Si Si Si Si Si O O O O O Si Si O O O Si O O Si O Si Si O O Si O Si O O O O Si O O O O O Si O O Hf O O O O O O O O Hf Hf O Hf O O Hf O O O O O O O O O Hf Hf Hf Hf Hf Hf Hf O Hf O O O O O Hf Hf Hf Hf O O O Hf O O O Hf O O O Hf O O O O O Hf Hf O O O O Hf O Hf O O Sn Sr O Sr O Sr O O O O Sr O Sr O Sn Sr O O", "tags": "001010011000010001111111000001010000111000110110110101100110010001101110211221221112112121212112221212111221111211212211222211222212122112121221111111111111111111", "positions_angstrom": [[4.132, 8.754, 5.87], [2.688, 8.373, 5.168], [0.366, 9.393, 11.42], [7.721, 10.191, 6.231], [1.966, 9.418, 11.725], [3.812, 10.216, 6.478], [1.936, 1.716, 5.989], [4.506, 2.851, 10.246], [2.133, 2.366, 10.674], [5.612, 3.394, 6.582], [0.353, 2.418, 8.078], [10.269, 0.332, 6.584], [8.254, 7.881, 8.406], [9.554, 2.734, 10.284], [8.756, 3.938, 7.841], [3.432, 5.638, 8.288], [9.342, 2.672, 8.672], [1.926, 8.744, 16.293], [0.924, 6.383, 12.593], [0.14, 4.978, 14.756], [2.063, 2.626, 12.296], [10.42, 0.249, 10.649], [7.282, 6.343, 12.262], [1.468, 6.14, 9.929], [0.407, 1.832, 6.54], [3.043, 1.366, 8.258], [9.001, 9.326, 8.388], [4.945, 4.82, 6.159], [0.233, 7.231, 5.49], [0.509, 2.058, 12.541], [9.237, 6.753, 5.928], [3.265, 8.062, 9.806], [8.638, 3.799, 6.214], [2.546, 6.866, 8.913], [3.883, 5.871, 6.733], [1.753, 7.31, 6.016], [0.314, 6.445, 11.049], [9.907, 1.624, 11.388], [3.796, 0.258, 10.39], [9.83, 2.774, 5.713], [2.514, 5.866, 5.838], [5.71, 3.415, 8.186], [8.669, 1.195, 12.382], [3.651, 6.233, 16.069], [7.04, 8.724, 6.012], [4.728, 5.029, 16.176], [3.131, 1.808, 13.15], [8.46, 1.379, 8.194], [6.088, 3.269, 9.772], [10.115, 9.494, 12.879], [4.424, 7.41, 6.758], [8.823, 10.404, 13.392], [5.634, 8.903, 5.208], [7.794, 5.917, 10.829], [1.374, 5.336, 13.801], [9.16, 6.843, 7.551], [8.917, 5.226, 5.5], [3.377, 1.754, 9.808], [7.801, 7.217, 9.792], [3.354, 1.25, 6.69], [6.888, 8.104, 7.534], [9.455, 5.575, 10.882], [7.098, 3.296, 5.917], [4.581, 2.198, 6.178], [8.854, 0.055, 7.344], [2.05, 4.128, 12.925], [4.595, 8.982, 12.012], [1.863, 7.658, 7.635], [10.44, 8.018, 10.742], [6.839, 4.694, 10.211], [3.439, 9.228, 10.952], [8.114, 7.74, 5.266], [9.166, 1.511, 23.777], [6.878, 1.737, 18.408], [8.175, 5.038, 20.288], [6.357, 1.508, 23.828], [9.167, 5.013, 23.775], [8.033, 8.427, 20.16], [1.427, 3.259, 22.016], [3.922, 8.509, 23.778], [2.756, 8.319, 19.802], [10.486, 1.454, 19.552], [1.325, 8.559, 18.252], [10.461, 10.258, 23.404], [7.633, 4.903, 16.059], [4.203, 3.18, 19.628], [3.917, 1.516, 23.773], [2.788, 5.098, 20.102], [7.794, 1.51, 22.305], [5.298, 1.359, 19.715], [3.958, 6.758, 21.819], [5.414, 3.035, 17.804], [9.173, 8.511, 23.778], [5.292, 4.898, 19.636], [5.176, 9.738, 17.851], [3.914, 5.013, 23.779], [6.356, 5.009, 23.829], [3.952, 3.266, 21.819], [6.418, 4.952, 17.561], [5.211, 6.76, 23.404], [6.777, 8.328, 18.475], [2.546, 5.011, 22.303], [9.346, 3.402, 19.729], [9.355, 6.708, 19.738], [4.254, 6.677, 19.635], [6.677, 3.26, 22.015], [10.464, 6.76, 23.4], [7.917, 3.455, 18.308], [3.995, 0.352, 15.203], [8.051, 1.612, 20.169], [1.401, 1.742, 16.253], [9.203, 3.258, 21.821], [1.478, 5.023, 18.536], [1.501, 1.688, 18.198], [7.794, 5.01, 22.304], [4.1, 10.19, 19.675], [9.206, 10.258, 21.82], [1.107, 5.01, 23.826], [8.014, 6.632, 18.234], [9.351, 10.262, 19.737], [1.107, 1.509, 23.832], [6.363, 8.511, 23.83], [6.68, 10.259, 22.012], [5.206, 3.26, 23.402], [5.5, 6.83, 18.004], [7.646, 1.454, 16.524], [6.682, 6.761, 22.018], [5.214, 10.258, 23.403], [1.43, 10.26, 22.016], [3.957, 10.256, 21.821], [0.031, 8.595, 19.856], [9.207, 6.761, 21.818], [2.62, 10.369, 18.195], [2.549, 8.511, 22.304], [2.543, 1.51, 22.305], [2.793, 1.534, 20.131], [2.926, 6.364, 17.608], [1.433, 6.762, 22.01], [0.322, 6.734, 18.035], [10.457, 3.258, 23.404], [10.251, 9.967, 17.703], [7.798, 8.51, 22.306], [1.113, 8.508, 23.827], [9.502, 0.39, 14.822], [3.836, 9.399, 16.416], [9.198, 6.623, 15.978], [6.861, 2.043, 10.384], [1.617, 0.151, 14.374], [4.391, 7.626, 15.596], [3.727, 2.747, 15.634], [5.314, 8.452, 20.005], [2.583, 5.831, 14.858], [7.658, 8.536, 16.4], [0.143, 5.068, 20.023], [9.421, 3.113, 15.81], [0.184, 3.518, 18.024], [5.723, 0.814, 12.069], [7.738, 10.264, 18.46], [8.593, 10.236, 16.494], [6.0, 7.767, 13.51], [2.764, 3.328, 18.155], [7.39, 9.761, 13.512]]}, "structure_after_r2SCAN": {"cell_angstrom": [10.5, 10.5, 29.0], "elements": "Si O Si O O O O O O Si O O Si O O O Si O O O Si O O O Si O O O O O Si O Si Si Si Si Si Si O O O O O Si Si O O O Si O O Si O Si Si O O Si O Si O O O O Si O O O O O Si O O Hf O O O O O O O O Hf Hf O Hf O O Hf O O O O O O O O O Hf Hf Hf Hf Hf Hf Hf O Hf O O O O O Hf Hf Hf Hf O O O Hf O O O Hf O O O Hf O O O O O Hf Hf O O O O Hf O Hf O O Sn Sr O Sr O Sr O O O O Sr O Sr O Sn Sr O O", "tags": "001010011000010001111111000001010000111000110110110101100110010001101110211221221112112121212112221212111221111211212211222211222212122112121221111111111111111111", "positions_angstrom": [[4.132, 8.754, 5.87], [2.688, 8.373, 5.168], [0.249, 9.336, 11.089], [7.721, 10.191, 6.231], [1.827, 9.428, 11.495], [3.812, 10.216, 6.478], [1.936, 1.716, 5.989], [4.4, 2.912, 10.225], [1.993, 2.27, 10.5], [5.612, 3.394, 6.582], [0.353, 2.418, 8.078], [10.269, 0.332, 6.584], [8.254, 7.881, 8.406], [9.48, 2.766, 10.275], [8.756, 3.938, 7.841], [3.432, 5.638, 8.288], [9.342, 2.672, 8.672], [1.66, 8.458, 15.738], [0.706, 6.42, 12.449], [-0.125, 4.674, 14.342], [1.905, 2.578, 12.088], [10.306, 0.236, 10.411], [7.473, 6.296, 12.3], [1.504, 6.068, 9.893], [0.407, 1.832, 6.54], [3.043, 1.366, 8.258], [9.001, 9.326, 8.388], [4.945, 4.82, 6.159], [0.233, 7.231, 5.49], [0.407, 1.91, 12.42], [9.237, 6.753, 5.928], [3.275, 8.064, 9.755], [8.638, 3.799, 6.214], [2.546, 6.866, 8.913], [3.883, 5.871, 6.733], [1.753, 7.31, 6.016], [0.247, 6.41, 10.859], [9.802, 1.548, 11.254], [3.787, 0.267, 10.368], [9.83, 2.774, 5.713], [2.514, 5.866, 5.838], [5.71, 3.415, 8.186], [8.55, 1.083, 12.19], [3.437, 5.976, 15.677], [7.04, 8.724, 6.012], [4.487, 4.756, 15.722], [3.015, 1.838, 12.945], [8.46, 1.379, 8.194], [6.007, 3.283, 9.789], [9.924, 9.307, 12.503], [4.424, 7.41, 6.758], [8.693, 10.226, 13.08], [5.634, 8.903, 5.208], [7.79, 5.894, 10.791], [1.119, 5.201, 13.49], [9.16, 6.843, 7.551], [8.917, 5.226, 5.5], [3.347, 1.756, 9.779], [7.745, 7.23, 9.793], [3.354, 1.25, 6.69], [6.888, 8.104, 7.534], [9.423, 5.512, 10.66], [7.098, 3.296, 5.917], [4.581, 2.198, 6.178], [8.854, 0.055, 7.344], [1.795, 4.13, 12.473], [4.435, 8.961, 12.005], [1.863, 7.658, 7.635], [10.423, 7.955, 10.376], [6.748, 4.717, 10.245], [3.369, 9.242, 10.876], [8.114, 7.74, 5.266], [8.872, 1.155, 23.2], [6.581, 1.378, 17.846], [7.868, 4.678, 19.679], [6.063, 1.153, 23.25], [8.872, 4.658, 23.197], [7.749, 8.06, 19.577], [1.133, 2.904, 21.438], [3.628, 8.154, 23.201], [2.468, 8.009, 19.281], [10.187, 1.052, 18.961], [1.028, 8.186, 17.676], [10.167, 9.902, 22.826], [7.322, 4.527, 15.484], [3.945, 2.86, 19.088], [3.623, 1.16, 23.196], [2.492, 4.758, 19.56], [7.5, 1.155, 21.727], [5.007, 1.021, 19.164], [3.664, 6.403, 21.241], [5.16, 2.724, 17.286], [8.878, 8.156, 23.2], [5.006, 4.57, 19.12], [4.915, 9.421, 17.335], [3.62, 4.658, 23.201], [6.062, 4.653, 23.251], [3.658, 2.911, 21.241], [6.204, 4.626, 17.048], [4.917, 6.404, 22.826], [6.476, 7.974, 17.918], [2.251, 4.656, 21.725], [9.058, 3.032, 19.159], [9.07, 6.353, 19.144], [3.962, 6.344, 19.1], [6.383, 2.905, 21.437], [10.17, 6.404, 22.822], [7.687, 3.062, 17.695], [3.853, 0.067, 14.717], [7.758, 1.262, 19.593], [1.222, 1.436, 15.778], [8.909, 2.903, 21.243], [1.184, 4.692, 17.999], [1.259, 1.379, 17.709], [7.5, 4.655, 21.726], [3.824, 9.838, 19.132], [8.912, 9.903, 21.242], [0.813, 4.655, 23.248], [7.748, 6.29, 17.618], [9.069, 9.866, 19.158], [0.812, 1.154, 23.254], [6.069, 8.156, 23.252], [6.386, 9.904, 21.434], [4.912, 2.905, 22.824], [5.23, 6.478, 17.488], [7.252, 1.072, 15.928], [6.388, 6.406, 21.44], [4.92, 9.903, 22.825], [1.136, 9.905, 21.438], [3.662, 9.901, 21.243], [-0.234, 8.223, 19.32], [8.912, 6.406, 21.24], [2.352, 10.027, 17.65], [2.255, 8.156, 21.726], [2.249, 1.155, 21.727], [2.499, 1.208, 19.563], [2.679, 6.123, 17.189], [1.139, 6.406, 21.432], [0.042, 6.374, 17.467], [10.163, 2.903, 22.827], [9.882, 9.47, 17.14], [7.504, 8.155, 21.728], [0.819, 8.153, 23.249], [9.389, 0.13, 14.512], [3.55, 9.133, 15.922], [8.776, 6.301, 15.17], [6.734, 2.042, 10.423], [1.451, -0.081, 13.952], [4.15, 7.357, 15.172], [3.533, 2.479, 15.276], [5.037, 8.116, 19.465], [2.289, 5.588, 14.575], [7.225, 8.189, 15.806], [-0.151, 4.717, 19.468], [9.158, 2.753, 15.302], [-0.066, 3.148, 17.512], [5.577, 0.778, 12.119], [7.441, 9.91, 17.896], [8.218, 9.859, 15.938], [5.863, 7.637, 13.336], [2.515, 3.032, 17.62], [7.255, 9.622, 13.278]]}, "run_times": ["melt and quench of 2 cells with the learned potential PET-MAD, 64 runs (162 atoms): 2,131 to 4,715 s each on 4 vCPUs (AMD EPYC, Intel Xeon).", "r²SCAN relaxation, 127 runs (162 atoms): 116 to 2,075 s each on 16 vCPUs (AMD EPYC, Intel Xeon).", "HSE06 single point, 3 runs (162 atoms): 518 to 958 s each on 16 vCPUs (AMD EPYC)."]}